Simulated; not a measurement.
{"formula": "LiSr3TaO6", "space_group": "R-3c", "property": "dielectric response", "method": {"name": "r²SCAN perturbation theory, at 0 K", "program": "dft", "known_error": "In our tests against measurements, in r²SCAN, electronic permittivities under 5, in transition metals' compounds, were typically 10% off (4 crystals), and static ones from 20 to 40 were 16% off (20, mostly measured at room temperature)."}, "notes": ["The indices and the reflectance, at normal incidence, hold well below the gap and above the vibrations, and the polarisability is by Clausius and Mossotti's relation. A single permittivity is a mean over directions, and the single index and the reflectance follow from the mean electronic permittivity. The principal indices are listed lowest first, and the birefringence is their spread.", "Tensors have x along a and y in the plane of a and b, and a Born tensor is that of the atom at its site's listed position, with a row for each direction of the field.", "The listed frequencies are harmonic, at Γ and transverse, with each degenerate set given once. Stability away from Γ wasn't calculated.", "The values leave out spin–orbit coupling.", "The remaining notes are on the crystal's structure and ground state.", "In a wide-gap oxide of Ti, V, Nb, Ta, Mo or W, the gap in r²SCAN is typically 0 to 15% below the measured edge of absorption, by our tests."], "structure": {"cell": {"a": 9.81, "c": 11.176}, "sites": [["Li", "6a", 0, 0, 0.25], ["Sr", "18e", 0.3521, 0, 0.25], ["Ta", "6b", 0, 0, 0], ["O", "36f", 0.0246, 0.1761, 0.3957]], "relaxed_in": "r²SCAN", "starting_structure": "a calculated one from the Materials Project"}, "values": {"static_permittivity": 20.6, "electronic_permittivity": 3.69, "ionic_permittivity": 16.9, "refractive_index": 1.92, "principal_refractive_indices": [1.906, 1.927, 1.927], "birefringence": 0.021, "reflectance_below_the_gap": 0.099, "electronic_polarisability_Å3_per_formula_unit": 17.5, "static_permittivity_tensor": [[18.5, 0, 0], [0, 18.5, 0], [0, 0, 24.7]], "electronic_permittivity_tensor": [[3.71, 0, 0], [0, 3.71, 0], [0, 0, 3.63]], "born_charges_e": [{"site": "Li", "mean": 1.03, "tensor": [[0.79, 0, 0], [0, 0.79, 0], [0, 0, 1.53]]}, {"site": "Sr", "mean": 2.52, "tensor": [[2.54, 0, 0], [0, 2.66, 0.34], [0, 0.33, 2.35]]}, {"site": "Ta", "mean": 6.07, "tensor": [[6.15, 0.07, 0], [-0.07, 6.15, 0], [0, 0, 5.89]]}, {"site": "O", "mean": -2.44, "tensor": [[-2.05, 0.51, -0.39], [0.43, -2.86, 0.86], [-0.38, 0.88, -2.41]]}], "infrared_active_frequencies_cm-1": [78, 82, 101, 128, 146, 175, 187, 194, 216, 229, 274, 328, 367, 428, 495, 498, 550], "permittivity_that_each_adds": [1.41, 0.38, 0.04, 0.04, 0.57, 3.55, 1.77, 3.06, 1.41, 0.32, 2.51, 0.13, 0.39, 0.05, 0.07, 0.53, 0.65], "other_optical_frequencies_cm-1": [92, 111, 118, 122, 138, 155, 169, 170, 172, 180, 186, 205, 249, 260, 307, 385, 390, 414, 418, 419, 550, 565, 612, 747, 748], "highest_polar_longitudinal_frequency_cm-1": 677}, "ground_state": {"method": "r²SCAN", "program": "dft", "energy_above_hull_meV_per_atom": 0, "magnetic_order": "none"}, "notes_on_the_results": {"notes": ["Of the 16.9 that the ions add to the mean permittivity, 3.55 comes from the vibration at 175 cm⁻¹ (kinetic energy 42% Sr, 33% O and 20% Ta), 3.06 from that at 194 cm⁻¹ (71% O and 21% Sr) and 2.51 from that at 274 cm⁻¹ (65% O and 29% Ta). The lowest vibration that adds 0.1 or more is at 78 cm⁻¹ (54% Sr and 34% Ta), and adds 1.41. The polar vibrations' mean frequency, weighted by what each adds and taken over inverse squares, is 161 cm⁻¹.", "The lowest optical vibration's kinetic energy is 54% Sr and 34% Ta, and the highest one's 98% O.", "The structure's symmetry forbids piezoelectricity."]}, "run_times": {"this_property": ["r²SCAN DFPT Γ-point phonons, permittivity and Born charges with their ground state (22 atoms, 32 k-points, further k-points of its own for the field's response): 31 s on 16 vCPUs (AMD EPYC)."]}}